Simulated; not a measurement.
{"formula": "CuAl2", "space_group": "I4/mmm", "property": "relaxed structure and formation energy", "method": {"name": "r²SCAN", "program": "dft", "known_error": "On alloys and other crystals with few anions or none in our tests, it missed measured formation enthalpies by 0.05 eV per atom and volumes by 1.5% on average. Its competing phases and elements may have used any of our builds. Put on one zero, their energies agreed within 0.13 meV per atom in nine of ten, but about one magnetic run in fifty ended in another state."}, "notes": ["A learned potential took the relaxation's first steps, and DFT finished it. No distortion of lower symmetry was looked for, except any that an order of spins or orbitals brings, so the crystal may be unstable against one.", "The hull is built from a list of measured and predicted phases of these elements, in the same method. Most of those were relaxed by a learned potential and then loosely by DFT, which in a few left the potential's cell as it was.", "In our tests the cohesive energies of 22 transition metals missed by 0.4 eV per atom on average, and a compound carries its elements' errors in proportion.", "The states at the Fermi level are averaged over about 0.1 eV.", "The formation energy is relative to fcc Cu and fcc Al."], "values": {"formation_energy_eV_per_atom": -0.088, "energy_above_hull_meV_per_atom": 123, "cohesive_energy_eV_per_atom": 3.78, "band_gap_eV": 0.0, "states_at_fermi_level_per_eV_per_atom": 0.34, "unenhanced_sommerfeld_coefficient_mJ_per_K2_per_mol_of_atoms": 0.8, "density_g_per_cm3": 4.58, "volume_Å3_per_atom": 14.2, "magnetic_order": "none", "dimensions_of_bonding": 3, "is_polar": false, "nearest_neighbours_Å": {"Cu–Al": 2.61}, "neighbours": {"Cu": "8 Al at 2.61 Å and 4 Cu at 2.76 Å [cuboctahedron]", "Al": "4 Cu at 2.61 Å and 8 Al (4 at 2.76 and 4 at 2.90 Å) [cuboctahedron]"}, "lowest_mixture_of_other_formulas": [{"formula": "Cu2Al3", "space_group": "P-3m1", "share_of_atoms": 0.833, "formation_energy_eV_per_atom": -0.192, "structure_is_from": "the Materials Project"}, {"formula": "Al", "share_of_atoms": 0.167}], "energy_above_that_mixture_meV_per_atom": 71}, "measured": ["Measured on Al2Cu (Al2Cu type, I4/mcm): band gap 0 eV (a metal, no gap).", "Measured on Al2Cu (θ, tetragonal, I4/mcm): density 4.34 g/cm³.", "Measured on Al2Cu (I4/mcm): density 4.35 g/cm³.", "Measured on CuAl2 (I4/mcm): formation enthalpy -9.75 kcal/mol, or -0.141 eV/atom (298 K).", "Measured on CuAl2 (I4/mcm): formation enthalpy -0.141 eV/atom (298 K).", "Measured on CuAl2 (I4/mcm): formation enthalpy -9.75 kcal/mol (298 K).", "Measured on Al2Cu (I4/mcm): volume 14.96 Å³/atom (diffraction)."], "structure": {"cell": {"a": 2.756, "c": 11.219}, "sites": [["Cu", "2a", 0, 0, 0], ["Al", "4e", 0, 0, 0.3455]], "relaxed_in": "r²SCAN", "before_relaxation": {"source": "a calculated one from the Alexandria database", "space_group": "I4/mmm", "cell": {"a": 2.767, "c": 11.51}, "sites": [["Cu", "2a", 0, 0, 0], ["Al", "4e", 0, 0, 0.3458]]}}, "notes_on_the_results": {"notes": ["The crystal lies 123 meV per atom above another structure of this formula, one from the Materials Project in space group Fm-3m. That structure has a formation energy of −0.211 eV per atom and 15.7 Å³ per atom, and is listed with 3 atoms in its primitive cell. On its own mesh of k-points, that structure's gap is zero in r²SCAN.", "No lower state came from starting with parallel spins."]}, "run_times": {"relaxation_and_ground_state": ["The learned potential PET-MAD, first guess at the structure, which DFT may not use (3 atoms): 7 s on 4 vCPUs (AMD EPYC).", "r²SCAN single point, 4 runs (3 atoms): from 4 s (800 k-points, light settings) to 6 s (800 k-points, spin-polarised, light settings) on 4 vCPUs, summing to 20 s.", "r²SCAN relaxation (3 atoms, 1,125 k-points, 7 steps): 9 s on 4 vCPUs (Intel Xeon).", "r²SCAN relaxation (3 atoms, 4,608 k-points, 5 steps): 7 s on 16 vCPUs (Intel Xeon).", "r²SCAN single point with band energies (3 atoms, 1,125 k-points, bands at 387 k-points): 7 s on 4 vCPUs (Intel Xeon).", "Together these used 4.7 vCPU-minutes."]}}